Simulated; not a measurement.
{"formula": "K2YBiTe4", "space_group": "P2/m", "property": "orbital make-up of the electronic states", "method": {"name": "r²SCAN+rVV10, with Löwdin's projections of the states", "program": "our DFT code", "known_error": "In our tests on 61 crystals, our DFT code and VASP agreed within 0.05 eV on a centre and 1 point on a share nine times in ten, but another choice of orbitals often changes a share by 10 to 60% of itself, and typically moves a centre by 0.1 eV, or by 0.3 for an early metal's d and 0.7 for a metal's p."}, "notes": ["Our DFT code projects the states on free atoms' orbitals, made orthogonal by Löwdin's method, and our own script averages over energy, so counts and shares are approximate.", "A shell's centre is the mean energy of the middle 80% of its filled states, over all its element's atoms, and its marks are the means around their 10% and 90% points. Its count includes its share of the bonds, so a formally empty shell has one too.", "Energies are from the valence-band top, and states are counted down to −17 eV. A shell may have gaps between its marks, so its centre is a mean and needn't be a level. Weight in a distant band can pull a mark far out, and the centre too.", "The shares of the highest filled and the lowest empty state are means over any states that are degenerate with them. Those within 0.3 eV can differ, since a flatter band nearby can outweigh that state.", "The rest of the states lies in shells that aren't named, such as most elements' outer s, or in no orbital, as between the atoms. Most metals' empty p shells aren't projected on, so their neighbours' counts and shares take in part of that weight.", "The d shell of Y is wide enough to take in part of the neighbours' states, so its weight in the filled states can be too high.", "These states are calculated without spin–orbit coupling, which would split Bi 6p and Te 5p.", "The remaining notes are on the crystal's structure and ground state.", "Without spin–orbit coupling, the gap in r²SCAN+rVV10 of a compound of Pb, Bi or Po can be far wider than the real one, as it is in PbTe and Bi₂Te₃.", "With spin–orbit coupling a gap in r²SCAN+rVV10 is usually too narrow, so it needn't be nearer the real one than the gap without."], "values": {"filled_shells": {"K 3p": {"electrons_per_atom": 6.0, "centre_eV": -13.56, "lower_mark_eV": -13.6, "upper_mark_eV": -13.5}, "Y 4d": {"electrons_per_atom": 1.8, "centre_eV": null, "lower_mark_eV": null, "upper_mark_eV": -0.7}, "Bi 6s": {"electrons_per_atom": 2.0, "centre_eV": -10.18, "lower_mark_eV": -11.9, "upper_mark_eV": -3.9}, "Bi 6p": {"electrons_per_atom": 2.5, "centre_eV": null, "lower_mark_eV": null, "upper_mark_eV": -1.7}, "Te 5s": {"electrons_per_atom": 1.8, "centre_eV": -9.84, "lower_mark_eV": -10.8, "upper_mark_eV": -8.4}, "Te 5p": {"electrons_per_atom": 4.8, "centre_eV": -1.35, "lower_mark_eV": -2.9, "upper_mark_eV": -0.3}}, "shares_within_0.3_eV_of_the_valence_band_top_percent": {"Te 5p": 88, "Bi 6s": 5, "Y 4d": 3, "Bi 6p": 1, "the rest": 2}, "shares_within_0.3_eV_of_the_conduction_band_bottom_percent": {"Bi 6p": 55, "Te 5p": 19, "Te 5s": 10, "Y 4d": 4, "the rest": 12}, "shares_of_the_highest_filled_state_percent": {"Te 5p": 96, "Bi 6p": 2, "the rest": 2}, "shares_of_the_lowest_empty_state_percent": {"Bi 6p": 58, "Te 5s": 12, "Te 5p": 9, "Y 4d": 4, "the rest": 17}}, "structure": {"cell": {"a": 7.836, "b": 4.496, "c": 8.513, "beta": 107.65}, "sites": [["K", "1a", 0, 0, 0], ["K", "1e", 0.5, 0.5, 0], ["Y", "1f", 0, 0.5, 0.5], ["Bi", "1g", 0.5, 0, 0.5], ["Te", "2m", 0.2335, 0, 0.7118], ["Te", "2n", 0.2576, 0.5, 0.286]], "relaxed_in": "r²SCAN+rVV10", "starting_structure": "a calculated one from the Alexandria database"}, "ground_state": {"method": "r²SCAN+rVV10", "program": "our DFT code", "energy_above_hull_meV_per_atom": 4, "magnetic_order": "none"}, "notes_on_the_results": {"notes": ["Part of Y 4d lies far down, among the s bands, which pull its lower mark down to −8.5 eV, and can pull its centre too, which comes out at −2.07 eV, so neither is given as a value.", "Part of Bi 6p lies far down, among the s bands, which pull its lower mark down to −8.4 eV, and can pull its centre too, which comes out at −3.15 eV, so neither is given as a value.", "The highest energy at which K 3p holds most of the states is −13.46 eV, and the next band begins 1.40 eV above that."]}, "run_times": {"this_property": ["Our DFT code, r²SCAN+rVV10 single point with density of states (8 atoms, 72 k-points, 728-point k-mesh for the density of states): 22 s on 16 vCPUs (AMD EPYC)."]}}